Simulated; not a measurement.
{"series": "the passivants of one bond (at Si6–Si156, one of the stack's own Si–Si bonds) in a stack of Si₄O₅N₂ on Si(001), by the passivant", "what_changes": "the passivant", "about": "These values are gathered from the members' own records, and the series may have further members that aren't given here. A pair of members is compared in the methods that have both. The methods disagree on it if two put it in opposite orders, each by more than any stated margin, and it's otherwise too close to tell if one is within that margin. Signs are counted likewise. A percentage is null where the mean size is within the margin. Agreement between methods doesn't show that they're right.", "quantities": [{"quantity": "the binding energy against the free atoms or radicals, in eV, with the Fermi level at mid-gap in Si", "methods_and_checks": ["Plane-wave PAW DFT, with waves that fade out about a cutoff of 510 eV and end at 561, the one k-point (¼, ¼, ¼) and 0.01 eV of Gaussian smearing. The meta-GGA r²SCAN and the screened hybrid HSE06 each relaxed all the atoms, at a fixed lattice. The learned potential PET-MAD proposed the forms. Each defect is in its lowest held charge, and a group such as OH is whole unless a note says otherwise. A layer's band edges are calculated apart, in the same functional on a k-mesh, and lined up by the potential at its inner atoms. They are the bulk material's, and lack a thin layer's confinement, though a monolayer's are those of the lone sheet. A crystal's have r²SCAN's shift from spin–orbit coupling, which nothing else has, and a glass's lie in the tails of its bands. Against 10 measured activation energies of H₂'s reaction with dangling bonds and of the H's loss, with zero-point terms, HSE06 was 0.35 eV off on average (16% of their size). That missed our marks, but beat predicting no change between like cases. The others' mean misses were: HISS 0.36 eV (17%), r²SCAN 0.39 eV (18%). At the Si and Ge of a channel, its barriers counted from H₂ in the gas were on average 0.33 eV too low (21%), and its energies to free an H atom 0.48 eV too high (18%). Some of the measured barriers count from H₂ dissolved in the oxide, which could move that first error by 0.1 eV (6%) either way. Those are all in Si, SiGe, SiC or SiO₂, and no other material's, passivant's or step's energy was checked. r²SCAN's anharmonic X–H stretches were on average 2.6% from 12 measured ones, some of them on free surfaces. That failed our check, as it did no better between like cases than predicting no change. Against 10 measured levels of dangling bonds at Si and SiC under SiO₂, HSE06 was 0.58 eV off on average (28% of the gap). That failed our check, as it did no better between like cases than predicting no change. On Si its +1/0 levels were on average 0.31 eV too low (28%), and its 0/−1 levels 0.13 eV too high (12%). On SiC those of a C adatom over a second-layer C, which may not be the measured centre, were 2.01 eV too high (62%). Against 46 measured levels of main-group defects in bulk crystals, placed in the middle of such stacks' channels, HSE06 gave a value for 43, and was 0.13 eV off on average (7% of the gap). That missed our marks, but beat predicting no change between like cases. Against 24 measured levels of transition metals placed likewise, HSE06 was 0.18 eV off on average (13% of the gap). That passed our check. Against 9 measured levels in insulators, which are less surely assigned, HSE06 gave a value for 7, and was 0.54 eV off on average (8% of the insulator's calculated gap), mostly too low. That missed our marks, but beat predicting no change between like cases. Against 36 measured valence offsets at insulators, HSE06 was 0.73 eV off on average (36% of their size), mostly too low. That missed our marks, but beat predicting no change between like cases. HSE06's isotropic hyperfine couplings were a median of 22% from 9 measured ones. That missed our marks, but beat predicting no change between like cases."], "members": [{"member": "2 F", "note": "Bare: In r²SCAN charge 0 lies 0.10 eV lower, by its relaxation alone, once the clean stack itself has rebonded, which isn't counted here.", "HSE06": 8.38, "HISS": 8.55, "r²SCAN": 8.96}, {"member": "2 H", "note": "In HSE06's charge +2 the passivant has left the defect's own atoms, and bonds to Si14, Si15 and N130. In HSE06's charge +1 the passivant has left the defect's own atoms, and bonds to Si14 and N130. In HSE06's charge +2 and +1 the named bond is still whole, and another has broken. Bare: In r²SCAN charge 0 lies 0.10 eV lower, by its relaxation alone, once the clean stack itself has rebonded, which isn't counted here. ", "HSE06": 3.92, "HISS": 4.0, "r²SCAN": 4.14}, {"member": "F", "note": "In HSE06's charge −1 the named bond is still whole, and another has broken. Bare: In r²SCAN charge 0 lies 0.10 eV lower, by its relaxation alone, once the clean stack itself has rebonded, which isn't counted here. ", "HSE06": 3.65, "HISS": 3.73, "r²SCAN": 3.97}, {"member": "H", "note": "At mid-gap HSE06 has the charge 0 when bare, and +1 with the passivant. In HSE06's charge +1 the passivant has left the defect's own atoms, and bonds to N145. In HSE06's charge −1 the named bond is still whole, and another has broken. Bare: In r²SCAN charge 0 lies 0.10 eV lower, by its relaxation alone, once the clean stack itself has rebonded, which isn't counted here. With the passivant: In charge −1 the atoms ended in different forms in HSE06 and r²SCAN, so part of their difference is one of structure. ", "HSE06": 1.97, "HISS": 2.01, "r²SCAN": 1.89}, {"member": "H and OH", "note": "Bare: In r²SCAN charge 0 lies 0.10 eV lower, by its relaxation alone, once the clean stack itself has rebonded, which isn't counted here.", "HSE06": 5.38, "HISS": 5.52, "r²SCAN": 5.69}, {"member": "N", "note": "In HSE06's charge +1 and −1 the named bond is still whole, and another has broken. Bare: In r²SCAN charge 0 lies 0.10 eV lower, by its relaxation alone, once the clean stack itself has rebonded, which isn't counted here.", "HSE06": 5.71, "HISS": 5.61, "r²SCAN": 5.77}, {"member": "NH", "note": "In HSE06's charge 0 the passivant has left the defect's own atoms, and bonds to Si7 and Si18. In HSE06's charge 0 the named bond is still whole, and another has broken. Bare: In r²SCAN charge 0 lies 0.10 eV lower, by its relaxation alone, once the clean stack itself has rebonded, which isn't counted here. With the passivant: In charge +2 the atoms ended in different forms in HSE06 and r²SCAN, so part of their difference is one of structure.", "HSE06": 4.7, "HISS": 4.81, "r²SCAN": 4.82}, {"member": "O", "note": "In HSE06's charge 0 the named bond is still whole, and another has broken. Bare: In r²SCAN charge 0 lies 0.10 eV lower, by its relaxation alone, once the clean stack itself has rebonded, which isn't counted here.", "HSE06": 6.08, "HISS": 6.16, "r²SCAN": 6.33}, {"member": "S", "note": "In HSE06's charge 0 the passivant has left the defect's own atoms, and bonds to Si9 and Si18. In HSE06's charge −1 the passivant has left the defect's own atoms, and bonds to Si9 and Si18. In HSE06's charge −2 the passivant has left the defect's own atoms, and bonds to Si18. Bare: In r²SCAN charge 0 lies 0.10 eV lower, by its relaxation alone, once the clean stack itself has rebonded, which isn't counted here. With the passivant: In HSE06 these atoms have left their sites in the clean stack, by up to 2.0 Å: in charge 0, −1 and −2, Si6 and Si15. The energies and levels of such a charge include that rearrangement.", "HSE06": 3.51, "HISS": 3.52, "r²SCAN": 3.71}], "agreement": {"margin": 0.05, "all methods": {"on_each_member's_sign": {"agree": 9, "disagree": 0}, "on_each_pair's_order": {"agree": 36, "disagree": 0}}, "HISS against HSE06": {"on_each_member's_sign": {"agree": 9, "disagree": 0}, "on_each_pair's_order": {"agree": 36, "disagree": 0}, "mean_difference": 0.0678, "mean_absolute_difference_as_percent_of_the_mean_size": 1.9, "mean_absolute_difference_in_changes_between_members_as_percent_of_their_mean_size": 4.1}, "r²SCAN against HSE06": {"on_each_member's_sign": {"agree": 9, "disagree": 0}, "on_each_pair's_order": {"agree": 36, "disagree": 0}, "mean_difference": 0.22, "mean_absolute_difference_as_percent_of_the_mean_size": 4.9, "mean_absolute_difference_in_changes_between_members_as_percent_of_their_mean_size": 9.9}}}, {"quantity": "the energy that passivation takes up, in eV, with atoms exchanged with their elements and the Fermi level at mid-gap in Si"}, {"quantity": "the level +2/0 with the passivant, in eV over the valence edge of Si", "methods_and_checks": ["Plane-wave PAW DFT, with waves that fade out about a cutoff of 510 eV and end at 561, the one k-point (¼, ¼, ¼) and 0.01 eV of Gaussian smearing. The meta-GGA r²SCAN and the screened hybrid HSE06 each relaxed all the atoms, at a fixed lattice. The learned potential PET-MAD proposed the forms. Each defect is in its lowest held charge, and a group such as OH is whole unless a note says otherwise. A layer's band edges are calculated apart, in the same functional on a k-mesh, and lined up by the potential at its inner atoms. They are the bulk material's, and lack a thin layer's confinement, though a monolayer's are those of the lone sheet. A crystal's have r²SCAN's shift from spin–orbit coupling, which nothing else has, and a glass's lie in the tails of its bands. Against 10 measured activation energies of H₂'s reaction with dangling bonds and of the H's loss, with zero-point terms, HSE06 was 0.35 eV off on average (16% of their size). That missed our marks, but beat predicting no change between like cases. The others' mean misses were: HISS 0.36 eV (17%), r²SCAN 0.39 eV (18%). At the Si and Ge of a channel, its barriers counted from H₂ in the gas were on average 0.33 eV too low (21%), and its energies to free an H atom 0.48 eV too high (18%). Some of the measured barriers count from H₂ dissolved in the oxide, which could move that first error by 0.1 eV (6%) either way. Those are all in Si, SiGe, SiC or SiO₂, and no other material's, passivant's or step's energy was checked. r²SCAN's anharmonic X–H stretches were on average 2.6% from 12 measured ones, some of them on free surfaces. That failed our check, as it did no better between like cases than predicting no change. Against 10 measured levels of dangling bonds at Si and SiC under SiO₂, HSE06 was 0.58 eV off on average (28% of the gap). That failed our check, as it did no better between like cases than predicting no change. On Si its +1/0 levels were on average 0.31 eV too low (28%), and its 0/−1 levels 0.13 eV too high (12%). On SiC those of a C adatom over a second-layer C, which may not be the measured centre, were 2.01 eV too high (62%). Against 46 measured levels of main-group defects in bulk crystals, placed in the middle of such stacks' channels, HSE06 gave a value for 43, and was 0.13 eV off on average (7% of the gap). That missed our marks, but beat predicting no change between like cases. Against 24 measured levels of transition metals placed likewise, HSE06 was 0.18 eV off on average (13% of the gap). That passed our check. Against 9 measured levels in insulators, which are less surely assigned, HSE06 gave a value for 7, and was 0.54 eV off on average (8% of the insulator's calculated gap), mostly too low. That missed our marks, but beat predicting no change between like cases. Against 36 measured valence offsets at insulators, HSE06 was 0.73 eV off on average (36% of their size), mostly too low. That missed our marks, but beat predicting no change between like cases. HSE06's isotropic hyperfine couplings were a median of 22% from 9 measured ones. That missed our marks, but beat predicting no change between like cases."], "members": [{"member": "2 F", "note": "Bare: In r²SCAN charge 0 lies 0.10 eV lower, by its relaxation alone, once the clean stack itself has rebonded, which isn't counted here.", "HSE06": -0.5, "HISS": -0.4, "TASK": -0.95, "r²SCAN": -0.74}, {"member": "2 H", "note": "In HSE06's charge +2 the passivant has left the defect's own atoms, and bonds to Si14, Si15 and N130. In HSE06's charge +1 the passivant has left the defect's own atoms, and bonds to Si14 and N130. In HSE06's charge +2 and +1 the named bond is still whole, and another has broken. Bare: In r²SCAN charge 0 lies 0.10 eV lower, by its relaxation alone, once the clean stack itself has rebonded, which isn't counted here. ", "HSE06": -0.15, "HISS": -0.04, "TASK": -0.58, "r²SCAN": -0.46}, {"member": "H and OH", "note": "Bare: In r²SCAN charge 0 lies 0.10 eV lower, by its relaxation alone, once the clean stack itself has rebonded, which isn't counted here.", "HSE06": -0.34, "HISS": -0.27, "r²SCAN": -0.62}, {"member": "NH", "note": "In HSE06's charge 0 the passivant has left the defect's own atoms, and bonds to Si7 and Si18. In HSE06's charge 0 the named bond is still whole, and another has broken. Bare: In r²SCAN charge 0 lies 0.10 eV lower, by its relaxation alone, once the clean stack itself has rebonded, which isn't counted here. With the passivant: In charge +2 the atoms ended in different forms in HSE06 and r²SCAN, so part of their difference is one of structure.", "HSE06": -0.51, "HISS": -0.42, "TASK": -0.91, "r²SCAN": -0.75}, {"member": "O", "note": "In HSE06's charge 0 the named bond is still whole, and another has broken. Bare: In r²SCAN charge 0 lies 0.10 eV lower, by its relaxation alone, once the clean stack itself has rebonded, which isn't counted here.", "HSE06": -0.45, "HISS": -0.35, "TASK": -0.74, "r²SCAN": -0.64}]}, {"quantity": "the level +2/+1 with the passivant, in eV over the valence edge of Si", "methods_and_checks": ["Plane-wave PAW DFT, with waves that fade out about a cutoff of 510 eV and end at 561, the one k-point (¼, ¼, ¼) and 0.01 eV of Gaussian smearing. The meta-GGA r²SCAN and the screened hybrid HSE06 each relaxed all the atoms, at a fixed lattice. The learned potential PET-MAD proposed the forms. Each defect is in its lowest held charge, and a group such as OH is whole unless a note says otherwise. A layer's band edges are calculated apart, in the same functional on a k-mesh, and lined up by the potential at its inner atoms. They are the bulk material's, and lack a thin layer's confinement, though a monolayer's are those of the lone sheet. A crystal's have r²SCAN's shift from spin–orbit coupling, which nothing else has, and a glass's lie in the tails of its bands. Against 10 measured activation energies of H₂'s reaction with dangling bonds and of the H's loss, with zero-point terms, HSE06 was 0.35 eV off on average (16% of their size). That missed our marks, but beat predicting no change between like cases. The others' mean misses were: HISS 0.36 eV (17%), r²SCAN 0.39 eV (18%). At the Si and Ge of a channel, its barriers counted from H₂ in the gas were on average 0.33 eV too low (21%), and its energies to free an H atom 0.48 eV too high (18%). Some of the measured barriers count from H₂ dissolved in the oxide, which could move that first error by 0.1 eV (6%) either way. Those are all in Si, SiGe, SiC or SiO₂, and no other material's, passivant's or step's energy was checked. r²SCAN's anharmonic X–H stretches were on average 2.6% from 12 measured ones, some of them on free surfaces. That failed our check, as it did no better between like cases than predicting no change. Against 10 measured levels of dangling bonds at Si and SiC under SiO₂, HSE06 was 0.58 eV off on average (28% of the gap). That failed our check, as it did no better between like cases than predicting no change. On Si its +1/0 levels were on average 0.31 eV too low (28%), and its 0/−1 levels 0.13 eV too high (12%). On SiC those of a C adatom over a second-layer C, which may not be the measured centre, were 2.01 eV too high (62%). Against 46 measured levels of main-group defects in bulk crystals, placed in the middle of such stacks' channels, HSE06 gave a value for 43, and was 0.13 eV off on average (7% of the gap). That missed our marks, but beat predicting no change between like cases. Against 24 measured levels of transition metals placed likewise, HSE06 was 0.18 eV off on average (13% of the gap). That passed our check. Against 9 measured levels in insulators, which are less surely assigned, HSE06 gave a value for 7, and was 0.54 eV off on average (8% of the insulator's calculated gap), mostly too low. That missed our marks, but beat predicting no change between like cases. Against 36 measured valence offsets at insulators, HSE06 was 0.73 eV off on average (36% of their size), mostly too low. That missed our marks, but beat predicting no change between like cases. HSE06's isotropic hyperfine couplings were a median of 22% from 9 measured ones. That missed our marks, but beat predicting no change between like cases."], "members": [{"member": "2 H", "note": "In HSE06 these two charges are never the lowest together. In HSE06's charge +2 the passivant has left the defect's own atoms, and bonds to Si14, Si15 and N130. In HSE06's charge +1 the passivant has left the defect's own atoms, and bonds to Si14 and N130. In HSE06's charge +2 and +1 the named bond is still whole, and another has broken. Bare: In r²SCAN charge 0 lies 0.10 eV lower, by its relaxation alone, once the clean stack itself has rebonded, which isn't counted here. ", "HSE06": 0.46, "HISS": 0.63, "TASK": 0.21, "r²SCAN": 0.21}, {"member": "H and OH", "note": "In HSE06 these two charges are never the lowest together. Bare: In r²SCAN charge 0 lies 0.10 eV lower, by its relaxation alone, once the clean stack itself has rebonded, which isn't counted here.", "HSE06": 0.09, "HISS": 0.16, "TASK": -0.14, "r²SCAN": -0.14}, {"member": "NH", "note": "In HSE06 these two charges are never the lowest together. In HSE06's charge 0 the passivant has left the defect's own atoms, and bonds to Si7 and Si18. In HSE06's charge 0 the named bond is still whole, and another has broken. Bare: In r²SCAN charge 0 lies 0.10 eV lower, by its relaxation alone, once the clean stack itself has rebonded, which isn't counted here. With the passivant: In charge +2 the atoms ended in different forms in HSE06 and r²SCAN, so part of their difference is one of structure.", "HSE06": 0.2, "HISS": 0.38, "TASK": -0.26, "r²SCAN": -0.07}, {"member": "O", "note": "In HSE06 these two charges are never the lowest together. In HSE06's charge 0 the named bond is still whole, and another has broken. Bare: In r²SCAN charge 0 lies 0.10 eV lower, by its relaxation alone, once the clean stack itself has rebonded, which isn't counted here.", "HSE06": 0.09, "HISS": 0.2, "TASK": -0.14}]}, {"quantity": "the level +1/0 with the passivant, in eV over the valence edge of Si", "methods_and_checks": ["Plane-wave PAW DFT, with waves that fade out about a cutoff of 510 eV and end at 561, the one k-point (¼, ¼, ¼) and 0.01 eV of Gaussian smearing. The meta-GGA r²SCAN and the screened hybrid HSE06 each relaxed all the atoms, at a fixed lattice. The learned potential PET-MAD proposed the forms. Each defect is in its lowest held charge, and a group such as OH is whole unless a note says otherwise. A layer's band edges are calculated apart, in the same functional on a k-mesh, and lined up by the potential at its inner atoms. They are the bulk material's, and lack a thin layer's confinement, though a monolayer's are those of the lone sheet. A crystal's have r²SCAN's shift from spin–orbit coupling, which nothing else has, and a glass's lie in the tails of its bands. Against 10 measured activation energies of H₂'s reaction with dangling bonds and of the H's loss, with zero-point terms, HSE06 was 0.35 eV off on average (16% of their size). That missed our marks, but beat predicting no change between like cases. The others' mean misses were: HISS 0.36 eV (17%), r²SCAN 0.39 eV (18%). At the Si and Ge of a channel, its barriers counted from H₂ in the gas were on average 0.33 eV too low (21%), and its energies to free an H atom 0.48 eV too high (18%). Some of the measured barriers count from H₂ dissolved in the oxide, which could move that first error by 0.1 eV (6%) either way. Those are all in Si, SiGe, SiC or SiO₂, and no other material's, passivant's or step's energy was checked. r²SCAN's anharmonic X–H stretches were on average 2.6% from 12 measured ones, some of them on free surfaces. That failed our check, as it did no better between like cases than predicting no change. Against 10 measured levels of dangling bonds at Si and SiC under SiO₂, HSE06 was 0.58 eV off on average (28% of the gap). That failed our check, as it did no better between like cases than predicting no change. On Si its +1/0 levels were on average 0.31 eV too low (28%), and its 0/−1 levels 0.13 eV too high (12%). On SiC those of a C adatom over a second-layer C, which may not be the measured centre, were 2.01 eV too high (62%). Against 46 measured levels of main-group defects in bulk crystals, placed in the middle of such stacks' channels, HSE06 gave a value for 43, and was 0.13 eV off on average (7% of the gap). That missed our marks, but beat predicting no change between like cases. Against 24 measured levels of transition metals placed likewise, HSE06 was 0.18 eV off on average (13% of the gap). That passed our check. Against 9 measured levels in insulators, which are less surely assigned, HSE06 gave a value for 7, and was 0.54 eV off on average (8% of the insulator's calculated gap), mostly too low. That missed our marks, but beat predicting no change between like cases. Against 36 measured valence offsets at insulators, HSE06 was 0.73 eV off on average (36% of their size), mostly too low. That missed our marks, but beat predicting no change between like cases. HSE06's isotropic hyperfine couplings were a median of 22% from 9 measured ones. That missed our marks, but beat predicting no change between like cases."], "members": [{"member": "2 H", "note": "In HSE06 these two charges are never the lowest together. In HSE06's charge +2 the passivant has left the defect's own atoms, and bonds to Si14, Si15 and N130. In HSE06's charge +1 the passivant has left the defect's own atoms, and bonds to Si14 and N130. In HSE06's charge +2 and +1 the named bond is still whole, and another has broken. Bare: In r²SCAN charge 0 lies 0.10 eV lower, by its relaxation alone, once the clean stack itself has rebonded, which isn't counted here. ", "HISS": -0.7, "TASK": -1.38, "r²SCAN": -1.13}, {"member": "F", "note": "In HSE06's charge −1 the named bond is still whole, and another has broken. Bare: In r²SCAN charge 0 lies 0.10 eV lower, by its relaxation alone, once the clean stack itself has rebonded, which isn't counted here. ", "HSE06": 0.42, "HISS": 0.54, "TASK": 0.24, "r²SCAN": 0.16}, {"member": "H", "note": "In HSE06 these two charges are never the lowest together. In HSE06's charge +1 the passivant has left the defect's own atoms, and bonds to N145. In HSE06's charge −1 the named bond is still whole, and another has broken. Bare: In r²SCAN charge 0 lies 0.10 eV lower, by its relaxation alone, once the clean stack itself has rebonded, which isn't counted here. With the passivant: In charge −1 the atoms ended in different forms in HSE06 and r²SCAN, so part of their difference is one of structure. ", "HSE06": 1.44, "HISS": 1.62, "TASK": 0.86, "r²SCAN": 1.0}, {"member": "H and OH", "note": "In HSE06 these two charges are never the lowest together. Bare: In r²SCAN charge 0 lies 0.10 eV lower, by its relaxation alone, once the clean stack itself has rebonded, which isn't counted here.", "HISS": -0.69, "TASK": -1.52, "r²SCAN": -1.1}, {"member": "N", "note": "In HSE06's charge +1 and −1 the named bond is still whole, and another has broken. Bare: In r²SCAN charge 0 lies 0.10 eV lower, by its relaxation alone, once the clean stack itself has rebonded, which isn't counted here.", "HSE06": 0.24, "HISS": 0.47, "TASK": -0.08, "r²SCAN": -0.01}, {"member": "NH", "note": "In HSE06 these two charges are never the lowest together. In HSE06's charge 0 the passivant has left the defect's own atoms, and bonds to Si7 and Si18. In HSE06's charge 0 the named bond is still whole, and another has broken. Bare: In r²SCAN charge 0 lies 0.10 eV lower, by its relaxation alone, once the clean stack itself has rebonded, which isn't counted here. With the passivant: In charge +2 the atoms ended in different forms in HSE06 and r²SCAN, so part of their difference is one of structure.", "HSE06": -1.22, "HISS": -1.21, "TASK": -1.57, "r²SCAN": -1.44}, {"member": "O", "note": "In HSE06 these two charges are never the lowest together. In HSE06's charge 0 the named bond is still whole, and another has broken. Bare: In r²SCAN charge 0 lies 0.10 eV lower, by its relaxation alone, once the clean stack itself has rebonded, which isn't counted here.", "HSE06": -1.0, "HISS": -0.89, "TASK": -1.34, "r²SCAN": -1.18}]}, {"quantity": "the level 0/−1 with the passivant, in eV over the valence edge of Si", "methods_and_checks": ["Plane-wave PAW DFT, with waves that fade out about a cutoff of 510 eV and end at 561, the one k-point (¼, ¼, ¼) and 0.01 eV of Gaussian smearing. The meta-GGA r²SCAN and the screened hybrid HSE06 each relaxed all the atoms, at a fixed lattice. The learned potential PET-MAD proposed the forms. Each defect is in its lowest held charge, and a group such as OH is whole unless a note says otherwise. A layer's band edges are calculated apart, in the same functional on a k-mesh, and lined up by the potential at its inner atoms. They are the bulk material's, and lack a thin layer's confinement, though a monolayer's are those of the lone sheet. A crystal's have r²SCAN's shift from spin–orbit coupling, which nothing else has, and a glass's lie in the tails of its bands. Against 10 measured activation energies of H₂'s reaction with dangling bonds and of the H's loss, with zero-point terms, HSE06 was 0.35 eV off on average (16% of their size). That missed our marks, but beat predicting no change between like cases. The others' mean misses were: HISS 0.36 eV (17%), r²SCAN 0.39 eV (18%). At the Si and Ge of a channel, its barriers counted from H₂ in the gas were on average 0.33 eV too low (21%), and its energies to free an H atom 0.48 eV too high (18%). Some of the measured barriers count from H₂ dissolved in the oxide, which could move that first error by 0.1 eV (6%) either way. Those are all in Si, SiGe, SiC or SiO₂, and no other material's, passivant's or step's energy was checked. r²SCAN's anharmonic X–H stretches were on average 2.6% from 12 measured ones, some of them on free surfaces. That failed our check, as it did no better between like cases than predicting no change. Against 10 measured levels of dangling bonds at Si and SiC under SiO₂, HSE06 was 0.58 eV off on average (28% of the gap). That failed our check, as it did no better between like cases than predicting no change. On Si its +1/0 levels were on average 0.31 eV too low (28%), and its 0/−1 levels 0.13 eV too high (12%). On SiC those of a C adatom over a second-layer C, which may not be the measured centre, were 2.01 eV too high (62%). Against 46 measured levels of main-group defects in bulk crystals, placed in the middle of such stacks' channels, HSE06 gave a value for 43, and was 0.13 eV off on average (7% of the gap). That missed our marks, but beat predicting no change between like cases. Against 24 measured levels of transition metals placed likewise, HSE06 was 0.18 eV off on average (13% of the gap). That passed our check. Against 9 measured levels in insulators, which are less surely assigned, HSE06 gave a value for 7, and was 0.54 eV off on average (8% of the insulator's calculated gap), mostly too low. That missed our marks, but beat predicting no change between like cases. Against 36 measured valence offsets at insulators, HSE06 was 0.73 eV off on average (36% of their size), mostly too low. That missed our marks, but beat predicting no change between like cases. HSE06's isotropic hyperfine couplings were a median of 22% from 9 measured ones. That missed our marks, but beat predicting no change between like cases."], "members": [{"member": "F", "note": "In HSE06's charge −1 the named bond is still whole, and another has broken. Bare: In r²SCAN charge 0 lies 0.10 eV lower, by its relaxation alone, once the clean stack itself has rebonded, which isn't counted here. ", "HSE06": 0.68, "HISS": 0.97, "TASK": 0.45, "r²SCAN": 0.47}, {"member": "H", "note": "In HSE06 these two charges are never the lowest together. In HSE06's charge +1 the passivant has left the defect's own atoms, and bonds to N145. In HSE06's charge −1 the named bond is still whole, and another has broken. Bare: In r²SCAN charge 0 lies 0.10 eV lower, by its relaxation alone, once the clean stack itself has rebonded, which isn't counted here. With the passivant: In charge −1 the atoms ended in different forms in HSE06 and r²SCAN, so part of their difference is one of structure. ", "HSE06": 0.84, "HISS": 1.16, "TASK": 0.6, "r²SCAN": 0.63}, {"member": "N", "note": "In HSE06's charge +1 and −1 the named bond is still whole, and another has broken. Bare: In r²SCAN charge 0 lies 0.10 eV lower, by its relaxation alone, once the clean stack itself has rebonded, which isn't counted here.", "HSE06": 0.64, "HISS": 0.87, "TASK": 0.53, "r²SCAN": 0.43}, {"member": "S", "note": "In HSE06 these two charges are never the lowest together. In HSE06's charge 0 the passivant has left the defect's own atoms, and bonds to Si9 and Si18. In HSE06's charge −1 the passivant has left the defect's own atoms, and bonds to Si9 and Si18. In HSE06's charge −2 the passivant has left the defect's own atoms, and bonds to Si18. Bare: In r²SCAN charge 0 lies 0.10 eV lower, by its relaxation alone, once the clean stack itself has rebonded, which isn't counted here. With the passivant: In HSE06 these atoms have left their sites in the clean stack, by up to 2.0 Å: in charge 0, −1 and −2, Si6 and Si15. The energies and levels of such a charge include that rearrangement.", "HSE06": 2.13, "HISS": 2.58, "TASK": 2.07, "r²SCAN": 1.8}], "agreement": {"margin": 0.05, "HISS against HSE06": {"on_each_member's_sign": {"agree": 4, "disagree": 0}, "on_each_pair's_order": {"agree": 5, "disagree": 0, "too_close_to_tell": 1}, "mean_difference": 0.323, "mean_absolute_difference_as_percent_of_the_mean_size": 30.1, "mean_absolute_difference_in_changes_between_members_as_percent_of_their_mean_size": 14.9}, "TASK against HSE06": {"on_each_member's_sign": {"agree": 4, "disagree": 0}, "on_each_pair's_order": {"agree": 5, "disagree": 0, "too_close_to_tell": 1}, "mean_difference": -0.16, "mean_absolute_difference_as_percent_of_the_mean_size": 14.9, "mean_absolute_difference_in_changes_between_members_as_percent_of_their_mean_size": 14.3}, "r²SCAN against HSE06": {"on_each_member's_sign": {"agree": 4, "disagree": 0}, "on_each_pair's_order": {"agree": 5, "disagree": 0, "too_close_to_tell": 1}, "mean_difference": -0.24, "mean_absolute_difference_as_percent_of_the_mean_size": 22.4, "mean_absolute_difference_in_changes_between_members_as_percent_of_their_mean_size": 7.8}}}]}